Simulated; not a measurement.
{"formula": "Ta2Al3", "space_group": "Fdd2", "property": "relaxed structure and formation energy", "method": {"name": "r²SCAN", "program": "dft", "known_error": "On alloys and other crystals with few anions or none in our tests, it missed measured formation enthalpies by 0.05 eV per atom and volumes by 1.5% on average. Its competing phases and elements may have used any of our builds. Put on one zero, their energies agreed within 0.13 meV per atom in nine of ten, but about one magnetic run in fifty ended in another state."}, "notes": ["A learned potential took the relaxation's first steps, and DFT finished it. No distortion of lower symmetry was looked for, except any that an order of spins or orbitals brings, so the crystal may be unstable against one.", "The values with spin–orbit coupling rest on a further run, with no atom moved. All the others leave it out.", "The hull is built from a list of measured and predicted phases of these elements, in the same method. Most of those were relaxed by a learned potential and then loosely by DFT, which in a few left the potential's cell as it was.", "In our tests the cohesive energies of 22 transition metals missed by 0.4 eV per atom on average, and a compound carries its elements' errors in proportion.", "The states at the Fermi level are averaged over about 0.1 eV.", "A label such as Al1 counts that element's sites, in the structure's order.", "The formation energy is relative to bcc Ta and fcc Al.", "Our list of phases has no other structure of this formula, so none was compared."], "values": {"formation_energy_eV_per_atom": -0.256, "energy_above_hull_meV_per_atom": 89, "cohesive_energy_eV_per_atom": 5.59, "band_gap_eV": 0.0, "states_at_fermi_level_per_eV_per_atom": 0.52, "unenhanced_sommerfeld_coefficient_mJ_per_K2_per_mol_of_atoms": 1.22, "density_g_per_cm3": 9.19, "volume_Å3_per_atom": 16.01, "magnetic_order": "none", "formation_energy_with_spin_orbit_eV_per_atom": -0.258, "band_gap_with_spin_orbit_eV": 0.0, "states_at_fermi_level_with_spin_orbit_per_eV_per_atom": 0.53, "dimensions_of_bonding": 3, "is_polar": true, "nearest_neighbours_Å": {"Al–Al": 2.59, "Ta–Al": 2.7}, "neighbours": {"Ta": "9 Al at 2.70 to 3.03 Å and 4 Ta at 3.23 Å", "Al1": "4 Al (2 at 2.59 and 2 at 2.63 Å) and 6 Ta (2 at 2.70, 2 at 2.72 and 2 at 3.03 Å)", "Al2": "5 Al (4 at 2.59 to 2.66 and 1 at 3.21 Å) and 6 Ta at 2.73 to 2.93 Å"}, "lowest_mixture_of_other_formulas": [{"formula": "TaAl3", "space_group": "I4/mmm", "share_of_atoms": 0.64, "formation_energy_eV_per_atom": -0.369, "structure_is_from": "the Materials Project"}, {"formula": "Ta2Al", "space_group": "P4_2/mnm", "share_of_atoms": 0.36, "formation_energy_eV_per_atom": -0.302, "structure_is_from": "the Materials Project"}], "energy_above_that_mixture_meV_per_atom": 89}, "measured": ["Measured on Ta2Al3 (phase not stated): formation enthalpy -94.6 kJ/mol (298 K, Knudsen effusion mass spectrometry)."], "structure": {"cell": {"a": 9.145, "b": 13.207, "c": 5.301}, "sites": [["Ta", "16b", 0.0626, 0.1953, 0], ["Al", "8a", 0, 0, 0.1198], ["Al", "16b", 0.0647, 0.1129, 0.5134]], "relaxed_in": "r²SCAN", "before_relaxation": {"source": "a calculated one from the Alexandria database", "space_group": "Fdd2", "cell": {"a": 9.176, "b": 13.266, "c": 5.349}, "sites": [["Ta", "16b", 0.0618, 0.1952, 0], ["Al", "8a", 0, 0, 0.1168], ["Al", "16b", 0.0641, 0.1124, 0.5137]]}}, "notes_on_the_results": {"notes": ["No lower state came from starting with parallel or opposed spins."]}, "run_times": {"relaxation_and_ground_state": ["The learned potential PET-MAD, first guess at the structure, which DFT may not use (10 atoms): 11 s on 4 vCPUs (AMD EPYC).", "r²SCAN single point, 7 runs (10 atoms): from 7 s (245 k-points, light settings) to 25 s (245 k-points, spin-polarised, light settings) on 4 vCPUs, summing to 97 s.", "r²SCAN single point, 5 runs (spin-polarised, light settings): from 8 s (10 atoms, 245 k-points) to 33 s (20 atoms, 120 k-points) on 16 vCPUs (Intel Xeon), summing to 77 s.", "r²SCAN relaxation, 2 runs (10 atoms): 7 s (245 k-points, 7 steps) and 17 s (576 k-points, 5 steps) on 16 vCPUs (Intel Xeon).", "r²SCAN single point with band energies (10 atoms, 288 k-points, bands at 244 k-points): 15 s on 16 vCPUs (Intel Xeon).", "r²SCAN single point with density of states (10 atoms, 135 k-points, 1,080-point k-mesh for the density of states): 10 s on 16 vCPUs (Intel Xeon).", "r²SCAN+SOC single point with density of states (10 atoms, 135 k-points, 1,080-point k-mesh for the density of states): 24 s on 16 vCPUs (Intel Xeon).", "Together these used 47 vCPU-minutes."]}}